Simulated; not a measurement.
{"formula": "Ta5Si3", "space_group": "I4/mcm", "property": "shifts of the vibrations at Γ with pressure", "method": {"name": "harmonic modes at Γ, from force constants by perturbation theory in r²SCAN, in cells with 2% less and more volume, with the shape and atoms relaxed", "program": "The DFT code, with our own scripts for the modes and their slopes", "known_error": "In our only test on a metal, Sb, the slope was nearly twice the measured one, while in 14 insulators without moments, half of 62 measured slopes, all under 10 cm⁻¹ per GPa, were met within 0.4."}, "notes": ["A Grüneisen parameter is −d ln ν/d ln V, and a slope is that times the frequency over the bulk modulus, both at zero pressure and 0 K.", "In our tests, two codes' Grüneisen parameters differed by up to 0.15 for lines above 170 cm⁻¹, and mostly by up to 0.4 for those from 90 to 150, and none under 90 was compared. For a line near 90 cm⁻¹ that pressure softens fast, they were −5.9 and −4.4.", "In our tests on 20 non-magnetic metals in r²SCAN, 1.5 times the k-points along each axis changed the highest line's Grüneisen parameter by 3% or less in 18, and by 10 and 14% in the other two.", "The k-points can move a metal's low modes far: in our tests a denser mesh raised one by half in one metal, and made a large imaginary one real in another.", "The values leave out spin–orbit coupling.", "The remaining notes are on the crystal's structure and ground state.", "A real form can lie above another if it is made at high pressure or temperature. DFT can also misrank two forms, as r²SCAN puts rutile above anatase, and hcp Co above bcc."], "caution": "Some of these results are doubtful; see the notes after them.", "values": {"highest_mode_slope_cm-1_per_GPa": 2.7, "highest_mode_gruneisen_parameter": 1.45, "least_gruneisen_parameter_of_modes_from_50_cm-1": 1.1, "modes": [{"frequency_cm-1": 91, "symmetry": "Eg", "allowed_in": "Raman", "gruneisen_parameter": 1.1, "slope_cm-1_per_GPa": 0.5, "kinetic_energy_and_motion": "Ta 95%"}, {"frequency_cm-1": 104, "symmetry": "B1g", "allowed_in": "Raman", "gruneisen_parameter": 1.4, "slope_cm-1_per_GPa": 0.6, "kinetic_energy_and_motion": "Ta 93%"}, {"frequency_cm-1": 109, "symmetry": "A2u", "allowed_in": "infrared", "gruneisen_parameter": 2.2, "slope_cm-1_per_GPa": 1.1, "kinetic_energy_and_motion": "Ta 94%"}, {"frequency_cm-1": 120, "symmetry": "Eu", "allowed_in": "infrared", "gruneisen_parameter": 1.5, "slope_cm-1_per_GPa": 0.8, "kinetic_energy_and_motion": "Ta 93%"}, {"frequency_cm-1": 120, "symmetry": "Eg", "allowed_in": "Raman", "gruneisen_parameter": 2.1, "slope_cm-1_per_GPa": 1.1, "kinetic_energy_and_motion": "Ta 94%"}, {"frequency_cm-1": 129, "symmetry": "B2u", "allowed_in": "neither Raman nor infrared", "gruneisen_parameter": 1.6, "slope_cm-1_per_GPa": 0.9, "kinetic_energy_and_motion": "Ta 100%"}, {"frequency_cm-1": 132, "symmetry": "B1u", "allowed_in": "neither Raman nor infrared", "gruneisen_parameter": 2.3, "slope_cm-1_per_GPa": 1.4, "kinetic_energy_and_motion": "Ta 95%"}, {"frequency_cm-1": 132, "symmetry": "A2g", "allowed_in": "neither Raman nor infrared", "gruneisen_parameter": 1.5, "slope_cm-1_per_GPa": 0.9, "kinetic_energy_and_motion": "Ta 97%"}, {"frequency_cm-1": 139, "symmetry": "Eu", "allowed_in": "infrared", "gruneisen_parameter": 1.7, "slope_cm-1_per_GPa": 1.0, "kinetic_energy_and_motion": "Ta 97%"}, {"frequency_cm-1": 141, "symmetry": "A2g", "allowed_in": "neither Raman nor infrared", "gruneisen_parameter": 1.3, "slope_cm-1_per_GPa": 0.8, "kinetic_energy_and_motion": "Ta 98%"}, {"frequency_cm-1": 144, "symmetry": "Eg", "allowed_in": "Raman", "gruneisen_parameter": 1.8, "slope_cm-1_per_GPa": 1.1, "kinetic_energy_and_motion": "Ta 96%"}, {"frequency_cm-1": 145, "symmetry": "A1g", "allowed_in": "Raman", "gruneisen_parameter": 1.5, "slope_cm-1_per_GPa": 1.0, "kinetic_energy_and_motion": "Ta 97%"}, {"frequency_cm-1": 146, "symmetry": "B2g", "allowed_in": "Raman", "gruneisen_parameter": 1.8, "slope_cm-1_per_GPa": 1.1, "kinetic_energy_and_motion": "Ta 100%"}, {"frequency_cm-1": 148, "symmetry": "B1g", "allowed_in": "Raman", "gruneisen_parameter": 1.4, "slope_cm-1_per_GPa": 0.9, "kinetic_energy_and_motion": "Ta 98%"}, {"frequency_cm-1": 149, "symmetry": "A1u", "allowed_in": "neither Raman nor infrared", "gruneisen_parameter": 2.7, "slope_cm-1_per_GPa": 1.8, "kinetic_energy_and_motion": "Ta 100%"}, {"frequency_cm-1": 158, "symmetry": "Eu", "allowed_in": "infrared", "gruneisen_parameter": 2.0, "slope_cm-1_per_GPa": 1.4, "kinetic_energy_and_motion": "Ta 100%"}, {"frequency_cm-1": 164, "symmetry": "B2g", "allowed_in": "Raman", "gruneisen_parameter": 1.6, "slope_cm-1_per_GPa": 1.2, "kinetic_energy_and_motion": "Ta 99%"}, {"frequency_cm-1": 166, "symmetry": "Eu", "allowed_in": "infrared", "gruneisen_parameter": 1.7, "slope_cm-1_per_GPa": 1.3, "kinetic_energy_and_motion": "Ta 100%"}, {"frequency_cm-1": 167, "symmetry": "A1g", "allowed_in": "Raman", "gruneisen_parameter": 1.9, "slope_cm-1_per_GPa": 1.4, "kinetic_energy_and_motion": "Ta 99%"}, {"frequency_cm-1": 224, "symmetry": "A2u", "allowed_in": "infrared", "gruneisen_parameter": 2.25, "slope_cm-1_per_GPa": 2.3, "kinetic_energy_and_motion": "Si 88%; stretches Ta–Si"}, {"frequency_cm-1": 232, "symmetry": "B1u", "allowed_in": "neither Raman nor infrared", "gruneisen_parameter": 2.23, "slope_cm-1_per_GPa": 2.3, "kinetic_energy_and_motion": "Si 95%; stretches Ta–Si"}, {"frequency_cm-1": 240, "symmetry": "Eg", "allowed_in": "Raman", "gruneisen_parameter": 2.02, "slope_cm-1_per_GPa": 2.2, "kinetic_energy_and_motion": "Si 87%; stretches Ta–Si"}, {"frequency_cm-1": 267, "symmetry": "B2g", "allowed_in": "Raman", "gruneisen_parameter": 1.59, "slope_cm-1_per_GPa": 1.9, "kinetic_energy_and_motion": "Ta 94%"}, {"frequency_cm-1": 312, "symmetry": "A2u", "allowed_in": "infrared", "gruneisen_parameter": 1.39, "slope_cm-1_per_GPa": 1.9, "kinetic_energy_and_motion": "Si 97%; stretches Ta–Si"}, {"frequency_cm-1": 361, "symmetry": "A2g", "allowed_in": "neither Raman nor infrared", "gruneisen_parameter": 1.36, "slope_cm-1_per_GPa": 2.2, "kinetic_energy_and_motion": "Si 99%; stretches Ta–Si"}, {"frequency_cm-1": 368, "symmetry": "Eu", "allowed_in": "infrared", "gruneisen_parameter": 1.42, "slope_cm-1_per_GPa": 2.3, "kinetic_energy_and_motion": "Si 93%; stretches Ta–Si"}, {"frequency_cm-1": 372, "symmetry": "B1g", "allowed_in": "Raman", "gruneisen_parameter": 1.4, "slope_cm-1_per_GPa": 2.3, "kinetic_energy_and_motion": "Si 92%; stretches Ta–Si"}, {"frequency_cm-1": 395, "symmetry": "Eg", "allowed_in": "Raman", "gruneisen_parameter": 1.34, "slope_cm-1_per_GPa": 2.4, "kinetic_energy_and_motion": "Si 97%; stretches Ta–Si"}, {"frequency_cm-1": 399, "symmetry": "Eu", "allowed_in": "infrared", "gruneisen_parameter": 1.53, "slope_cm-1_per_GPa": 2.8, "kinetic_energy_and_motion": "Si 95%; stretches Ta–Si"}, {"frequency_cm-1": 401, "symmetry": "B2g", "allowed_in": "Raman", "gruneisen_parameter": 1.46, "slope_cm-1_per_GPa": 2.6, "kinetic_energy_and_motion": "Si 93%; stretches Ta–Si"}, {"frequency_cm-1": 406, "symmetry": "A1g", "allowed_in": "Raman", "gruneisen_parameter": 1.43, "slope_cm-1_per_GPa": 2.6, "kinetic_energy_and_motion": "Si 96%; stretches Ta–Si"}, {"frequency_cm-1": 406, "symmetry": "A2g", "allowed_in": "neither Raman nor infrared", "gruneisen_parameter": 2.06, "slope_cm-1_per_GPa": 3.8, "kinetic_energy_and_motion": "Si 96%; stretches Si–Si and Ta–Si"}, {"frequency_cm-1": 408, "symmetry": "Eu", "allowed_in": "infrared", "gruneisen_parameter": 1.45, "slope_cm-1_per_GPa": 2.7, "kinetic_energy_and_motion": "Si 93%; stretches Ta–Si"}], "bulk_modulus_GPa": 223, "percent_change_of_axes_for_1_percent_of_volume": {"a": 0.3, "c": 0.4}}, "structure": {"cell": {"a": 9.957, "c": 5.094}, "sites": [["Ta", "4b", 0, 0.5, 0.25], ["Ta", "16k", 0.0751, 0.2198, 0], ["Si", "4a", 0, 0, 0.25], ["Si", "8h", 0.1653, 0.6653, 0]], "relaxed_in": "r²SCAN", "starting_structure": "a measured one from the Crystallography Open Database"}, "ground_state": {"method": "r²SCAN", "program": "dft", "energy_above_hull_meV_per_atom": 53, "magnetic_order": "none"}, "notes_on_the_results": {"notes": ["If it's really a metal, free electrons largely hide the infrared lines.", "A separate calculation of its harmonic spectrum, by frozen waves, found no imaginary mode at its own wavevectors.", "The remaining notes are on the crystal's structure and ground state.", "The crystal lies 53 meV per atom above another structure of this formula, a measured one (COD 1528331) in space group I4/mcm too but with its atoms arranged differently.", "Spin–orbit coupling takes the ground state's density of states at the Fermi level from 0.42 to 0.33 per eV per atom."]}, "run_times": {"this_property": ["r²SCAN relaxation in a fixed cell, 5 runs (16 atoms, 360 k-points): from 12 s (2 steps) to 16 s (3 steps) on 16 vCPUs (AMD EPYC), summing to 69 s.", "r²SCAN DFPT Γ-point phonons with their ground state, 3 runs (16 atoms, 360 k-points): 14 to 16 min each on 16 vCPUs (AMD EPYC), summing to 46 min.", "Together these used 13 vCPU-hours."]}}